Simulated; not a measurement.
{"formula": "Gd3InS6", "space_group": "Pnnm", "property": "band gap", "method": {"name": "HSE06, without phonons or spin–orbit coupling", "program": "dft", "known_error": "In our tests on 150 semiconductors to which it gave 1 to 4 eV, HSE06 missed the measured gap by 0.3 eV on average, and was up to about 1 eV too narrow in ionic ones."}, "notes": ["HSE06 with spin–orbit coupling isn't set up here for magnets.", "Spin–orbit coupling, which is left out, may change this gap.", "The remaining notes are on the crystal's structure and ground state.", "r²SCAN can choose the wrong magnetic order, or give one to a crystal that really has none."], "values": {"band_gap_eV": 1.83, "gap_type": "direct", "valence_top_at": "Γ", "conduction_bottom_at": "Γ", "least_direct_gap_eV": 1.83, "band_gap_with_spin_orbit_eV": null}, "structure": {"cell": {"a": 13.612, "b": 16.55, "c": 3.884}, "sites": [["Gd", "4g", 0.2481, 0.1068, 0], ["Gd", "4g", 0.311, 0.8541, 0], ["Gd", "4g", 0.4602, 0.2764, 0], ["In", "2a", 0, 0, 0], ["In", "2c", 0, 0.5, 0], ["S", "4g", 0.1116, 0.2535, 0], ["S", "4g", 0.1122, 0.8837, 0], ["S", "4g", 0.1823, 0.713, 0], ["S", "4g", 0.1908, 0.4798, 0], ["S", "4g", 0.4048, 0.585, 0], ["S", "4g", 0.4799, 0.1042, 0]], "relaxed_in": "r²SCAN", "starting_structure": "a calculated one from the Materials Project"}, "ground_state": {"method": "r²SCAN", "program": "dft", "energy_above_hull_meV_per_atom": 0, "band_gap_eV": 1.38, "magnetic_order": "antiferromagnetic"}, "run_times": {"this_property": ["HSE06 single point with band energies (40 atoms, 10 k-points, bands at 7 k-points, spin-polarised): 2.9 min on 32 vCPUs (AMD EPYC).", "PBEsol+U single point (40 atoms, 4 k-points, spin-polarised): 30 s on 4 vCPUs (AMD EPYC).", "HSE06 single point (40 atoms, 10 k-points, spin-polarised): 79 s on 32 vCPUs (AMD EPYC).", "Together these used 2.3 vCPU-hours."]}}